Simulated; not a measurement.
{"formula": "Lu5In3", "space_group": "P6_3/mcm", "property": "relaxed structure and ground state", "method": {"name": "revPBE+D3", "program": "dft", "in_general": "The crystal is relaxed with density functional theory in a plane-wave PAW code, using revPBE+D3, with spin. That is revPBE, a GGA functional, with the D3(BJ) correction for dispersion forces. DFT starts from a learned potential's guess (PET-MAD or PET-OMat) where that lies near the starting structure, and from the starting structure too where the guess goes far. A few collinear magnetic orders are tried wherever a moment survives, and the relaxation keeps the starting symmetry unless such an order lowers it. All this is at 0 K, for perfectly ordered crystals, without zero-point energy, spin–orbit coupling or a Hubbard U."}, "structure": {"cell": {"a": 8.783, "c": 6.251}, "sites": [["Lu", "4d", "1/3", "2/3", 0], ["Lu", "6g", 0.2335, 0, 0.25], ["In", "6g", 0.5981, 0, 0.25]], "relaxed_in": "revPBE+D3", "starting_structure": "a calculated one from the Materials Project", "before_relaxation": {"space_group": "P6_3/mcm", "cell": {"a": 8.863, "c": 6.501}, "sites": [["Lu", "4d", "1/3", "2/3", 0], ["Lu", "6g", 0.2491, 0, 0.25], ["In", "6g", 0.6073, 0, 0.25]]}}, "values": {"volume_Å3_per_atom": 26.1, "density_g_per_cm3": 9.7, "formation_energy_eV_per_atom": -0.355, "band_gap_eV": 0.0, "magnetic_order": "none"}, "notes_on_the_results": {"notes": ["Relaxed Lu₅In₃: space group P6_3/mcm, 16 atoms in the primitive cell, 26.10 Å³ per atom, 9.70 g/cm³", "Neighbours: Lu1 has 6 In at 3.10 Å and 8 Lu (2 at 3.13 and 6 at 3.79 Å). Lu2 has 5 In (2 at 3.07, 1 at 3.20 and 2 at 3.46 Å) and 10 Lu (2 at 3.55, 4 at 3.74 and 4 at 3.79 Å). In has 9 Lu at 3.07 to 3.46 Å and 2 In at 3.57 Å.", "Formation energy: −0.355 eV per atom, from hcp Lu (space group P6_3/mmc) and fcc In (space group Fm-3m, not its usual form).", "Magnetism: no moments. No lower state came from starting with parallel or opposed spins.", "Band gap (revPBE+D3): none, so it is a metal. The density of states at the Fermi level, averaged over about 0.1 eV, is 1.15 per eV per atom."]}, "run_times": {"this_calculation": ["revPBE+D3 single point, 13 runs (16 atoms): from 21 s to 1.8 min (both of those: 96 k-points, spin-polarised, light settings) on 4 vCPUs, summing to 12 min.", "revPBE+D3 single point, 4 runs (spin-polarised, light settings): from 30 s (16 atoms, 96 k-points) to 62 s (32 atoms, 48 k-points) on 16 vCPUs, summing to 2.8 min.", "revPBE+D3 relaxation, 2 runs (16 atoms): 17 s (288 k-points, 4 steps) and 28 s (150 k-points, 5 steps) on 16 vCPUs.", "revPBE+D3 single point with band energies (16 atoms, 175 k-points, bands at 78 k-points): 14 s on 16 vCPUs (AMD EPYC).", "s-dftd3, D3 dispersion energies at several volumes (16 atoms): 1 s on 4 vCPUs (AMD EPYC).", "Together these used 1.8 vCPU-hours."]}}